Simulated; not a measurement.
{"formula": "KCrSe2", "space_group": "R3m", "property": "effective masses", "method": {"name": "r²SCAN without spin–orbit coupling or phonons, as the bare bands' conductivity masses, averaged over each edge's carriers at 300 K", "program": "The DFT code and BoltzTraP2 26.3.1", "known_error": "We have no test on magnets, whose masses depend strongly on the functional."}, "notes": ["A carrier's mass is the harmonic mean over directions.", "The distance to the next band is the least at one k-point, among the states within 0.1 eV of the edge.", "A density-of-states mass is that of one band with both spins which would hold as many carriers.", "Spin–orbit coupling splits a degenerate valence top, and can make the holes' density-of-states mass lighter.", "The moments are held in their order, which a real crystal may have lost at 300 K. Another order, even of nearly the same energy, can halve or double a heavy mass.", "Values are capped at 50 mₑ. A heavier mass is only rough, and the interpolation's noise can make it far too light.", "Coordinates of k are in the reciprocal axes of the conventional cell.", "The remaining notes are on the crystal's structure and ground state.", "r²SCAN can choose the wrong magnetic order, or give one to a crystal that really has none."], "caution": "The crystal's structure or ground state is in some doubt; see the notes after the results.", "structure": {"cell": {"a": 3.821, "c": 22.399}, "sites": [["K", "3a", 0, 0, 0], ["Cr", "3a", 0, 0, 0.1682], ["Se", "3a", 0, 0, 0.5613], ["Se", "3a", 0, 0, 0.7746]], "relaxed_in": "r²SCAN", "starting_structure": "a calculated one, made by putting other elements into a structure from the Materials Project or the Crystallography Open Database and relaxing it with the learned potential PET-OMat"}, "values": {"electron_mass_mₑ": 0.52, "electron_masses_by_direction_mₑ": {"in the ab plane": 0.44, "along c": 0.86}, "electron_density_of_states_mass_mₑ": 1.1, "effective_density_of_conduction_states_at_300_K_per_cm3": 2.8e+19, "conduction_bottom_at": "near k = (0, 0.25, 1)", "distance_to_the_next_conduction_band_of_its_spin_eV": 0.8, "distance_to_the_conduction_bottom_of_the_other_spin_eV": 0.83, "hole_mass_mₑ": 2.5, "hole_masses_by_direction_mₑ": {"in the ab plane": 1.7, "along c": "over 50"}, "hole_density_of_states_mass_mₑ": 3.9, "effective_density_of_valence_states_at_300_K_per_cm3": 1.9e+20, "valence_top_at": "zone-boundary point k = (0, 0, 1.5)", "distance_to_the_next_valence_band_of_its_spin_eV": 0.0, "distance_to_the_valence_top_of_the_other_spin_eV": 0.12}, "ground_state": {"method": "r²SCAN", "program": "dft", "energy_above_hull_meV_per_atom": 7, "magnetic_order": "ferromagnetic", "kind_of_order_is_decided_in_this_method": false}, "notes_on_the_results": {"notes": ["Holes, whose edge lies at the zone-boundary point k = (0, 0, 1.5): 1.70 mₑ in the ab plane and 65 along c, with a harmonic mean of 2.52. Their density-of-states mass, that of one band with both spins which would hold as many carriers as all their valleys do, is 3.92 mₑ. Two bands of one spin meet at the edge, to within 5 meV. The other spin's edge lies about 0.12 eV lower.", "The remaining notes are on the crystal's structure and ground state.", "The crystal lies 7 meV per atom above another structure of this formula, one built by analogy with a form of NaCrSe₂, in space group R-3m.", "The magnetic order is undecided, since the lowest states are too close to rank with confidence.", "The gap depends on the order: in r²SCAN and on the same k-points, another state, with opposed spins and no net moment, has a gap that is 0.15 eV wider.", "Without a U, the gap in r²SCAN of a compound with moments on an open d shell can be several times too narrow."]}, "run_times": {"this_property": ["r²SCAN single point with band energies, 4 runs (4 atoms, 400 k-points, spin-polarised): from 15 s (bands at 1 k-point) to 33 s (bands at 251 k-points) on 4 vCPUs (Intel Xeon), summing to 1.7 min.", "r²SCAN single point with band energies, 3 runs (4 atoms, 400 k-points, spin-polarised): from 13 s (bands at 288 k-points) to 27 s (bands at 320 k-points) on 16 vCPUs (Intel Xeon), summing to 57 s.", "BoltzTraP2, band interpolation and Boltzmann transport (4 atoms, 6 bands, 747 irreducible k-points): 38 s on 4 vCPUs (Intel Xeon).", "Together these used 25 vCPU-minutes."]}}